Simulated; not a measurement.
{"formula": "Li4Y3SbSe8", "space_group": "R-3m", "property": "refractive index and optical absorption", "method": {"name": "r²SCAN by independent particles, moved to HSE06's gap, without excitons, local fields, phonons or spin–orbit coupling", "program": "dft", "known_error": "In our tests on 54 crystals with direct gaps over 1.2 eV, it missed the refractive index measured below the gap by 3% on average, while Abbe numbers were about a quarter too high, and absorption near the edge was often only half the measured."}, "notes": ["If p, d or f levels of Sb form a band edge, spin–orbit coupling mixes them, which can brighten a weak or forbidden transition, though not one that parity forbids, and can shrink the spread between polarisations.", "The onsets share the error of HSE06's gap. In our tests on 150 semiconductors to which it gave 1 to 4 eV, HSE06 missed the measured gap by 0.3 eV on average, and was up to about 1 eV too narrow in ionic ones.", "Coordinates of k are in the reciprocal axes of the conventional cell.", "The remaining notes are on the crystal's structure and ground state.", "The gap in r²SCAN is typically 20 to 30% too narrow, by our tests."], "values": {"refractive_index_at_long_wavelengths": 2.71, "electronic_permittivity": 7.37, "refractive_index_at_589_nm": 3.02, "refractive_index_at_589_nm_by_polarisation": {"across c": 3.1, "along c": 2.86}, "birefringence_at_long_wavelengths": 0.15, "birefringence_at_589_nm": 0.243, "abbe_number": null, "onset_of_direct_absorption_at_1_per_μm_eV": 2.83, "onset_above_band_gap_eV": 0.7, "onset_of_direct_absorption_at_10_per_μm_eV": 2.94, "direct_absorption_at_589_nm_per_μm": 0, "efficiency_of_an_ideal_solar_cell_0.5_μm_thick_by_direct_absorption_percent": 5.0}, "structure": {"cell": {"a": 8.134, "c": 19.474}, "sites": [["Li", "3a", 0, 0, 0], ["Li", "9e", 0.5, 0, 0], ["Y", "9d", 0.5, 0, 0.5], ["Sb", "3b", 0, 0, 0.5], ["Se", "6c", 0, 0, 0.2504], ["Se", "18h", 0.1666, 0.8334, 0.5842]], "relaxed_in": "r²SCAN", "starting_structure": "a calculated one from the Alexandria database"}, "ground_state": {"method": "r²SCAN", "program": "dft", "energy_above_hull_meV_per_atom": 7, "magnetic_order": "none"}, "notes_on_the_results": {"notes": ["Every transition is moved up by 0.38 eV, which makes the least direct gap 2.59 eV, as in HSE06. The band gap in HSE06 is 2.13 eV, and without phonons nothing is absorbed between the two. The calculated cell is nearly 4 copies of a smaller one, whose bands it folds together, so the least direct gap here may be an indirect gap of that smaller cell.", "The transition across r²SCAN's least direct gap, at the zone-boundary point k = (0, 0.5, 1) in this cell's folded zone, is weak: its Kane energy 2|p|²/m is 0.02 eV, as a mean over polarisations (0.03 across c and 0.01 along c). The first transition at that point whose mean Kane energy is 1 eV or more lies 0.37 eV higher.", "Some polarisation reaches 1 per μm at 2.82 eV, and at 2.92 eV all of them do, a spread of 0.10 eV. By axis, it is first reached at 2.82 eV across c and 2.92 eV along c.", "Up to 10 eV, the mean ε₂, smoothed by 0.1 eV, has peaks of 13 at 4.1 eV and 9.0 at 6.3 eV.", "The mean index rises by 0.3494 from 656 to 486 nm, for an Abbe number of 5.8, which doesn't count, since the crystal absorbs at or near those wavelengths.", "Sunlight (AM1.5G) offers 11.9 mA/cm² above the band gap of 2.13 eV, of which a film 500 nm thick on a mirror, with no reflection at its front, absorbs 3.0 by direct transitions. With only the radiative loss of a perfect absorber with that gap, a film's efficiency would be 5.0%."]}, "run_times": {"this_property": ["HSE06 single point with band energies (16 atoms, 3×3×3 k-mesh, bands at 5 k-points): 38 s on 16 vCPUs (Intel Xeon).", "r²SCAN single point with independent-particle optics (16 atoms, 4×4×4 k-mesh, 178 bands, k·p interpolation between the k-points): 99 s on 4 vCPUs (Intel Xeon).", "r²SCAN single point with independent-particle optics (16 atoms, 4×4×4 k-mesh, 1 k-point for the optics, 43 empty bands): 38 s on 4 vCPUs (Intel Xeon).", "Together these used 19 vCPU-minutes."]}}